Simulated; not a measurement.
{"formula": "LaRhGa", "space_group": "Pnma", "property": "optical response and colour of a metal", "method": {"name": "r²SCAN", "program": "dft", "known_error": "In our tests on 21 metals, its reflectance near 633 nm missed the measured one by 4 percentage points in the median, but by 19 to 28 in copper, TiN and AuAl₂, and in an earlier test by 38 in VN."}, "notes": ["The spectrum is that of independent particles, without local fields or spin–orbit coupling. The free electrons' damping isn't calculated, but taken as 0.1 eV. The transitions between bands are smeared by 0.1 eV, and their lifetimes, which would smooth peaks and dips, are left out.", "A reflectance is a flat surface's at normal incidence, and the colour is that of its mirror reflection in daylight. They and ε are means over polarisations. The film is free-standing and has that mean ε, and the sunlight is AM1.5G. The sphere is far smaller than the wavelength, and a value for a range is a mean over photon energy. The dip is the lowest clear local minimum from 390 to 750 nm, and its place is only rough.", "r²SCAN misplaces the f levels of La, so the transitions from or to them are unreliable.", "The lowest plasmon is taken as the first energy at which ε₁ rises through zero with an ε₂ under 2, or under 5 if that zero is sharp. The strongest peak of energy loss can lie far higher. Over 8 eV ε₁ often grazes zero, so the plasmon can be many eV wide, and another zero could have counted. Its energy hasn't been tested against measurement."], "caution": "The crystal's structure or ground state is in some doubt; see the notes after the results.", "structure": {"cell": {"a": 7.483, "b": 4.729, "c": 7.063}, "sites": [["La", "4c", 0.0358, 0.25, 0.1824], ["Rh", "4c", 0.3489, 0.25, 0.9325], ["Ga", "4c", 0.1854, 0.25, 0.6106]], "relaxed_in": "r²SCAN", "starting_structure": "a calculated one from the Alexandria database"}, "values": {"unscreened_plasma_energy_of_free_electrons_eV": 2.87, "least_unscreened_plasma_energy_over_polarisations_eV": 2.66, "polarisation_of_plasmon_and_onset": "along c", "lowest_plasmon_eV": 12.55, "interband_onset_eV": null, "reflectance_percent": {"450 nm": 51, "550 nm": 54, "633 nm": 52, "650 nm": 51}, "permittivity_at_633_nm": {"ε1": 7.2, "ε2": 21}, "dip_in_reflectance": {"wavelength_nm": 720, "reflectance_percent": 49}, "interband_ε2": {"0.5 eV": 53, "0.75 eV": 33, "1 eV": 30, "1.25 eV": 26, "1.5 eV": 21, "2 eV": 21, "3 eV": 15, "5 eV": 9.0}, "colour_CIELAB": {"L*": 78, "a*": -2, "b*": 2, "C*": 3}, "sunlight_absorbed_by_an_opaque_piece_percent": 46, "daylight_through_a_10_nm_film_percent": 21, "width_of_hyperbolic_range_eV": 0.0, "absorption_of_a_small_sphere_in_water_um2_per_um3": {"400 to 700 nm": 14, "700 to 1350 nm": 5.3}, "mean_interband_ε2_from_800_to_2500_nm": 31}, "ground_state": {"method": "r²SCAN", "program": "dft", "energy_above_hull_meV_per_atom": 0, "magnetic_order": "none"}, "notes_on_the_results": {"notes": ["The free electrons' plasma energy is 2.87 eV (2.7 along a, 2.8 along b and 3.1 along c). The plasmon is given for light polarised along c, where the crystal conducts best. That polarisation's ε₁ first rises through zero at 1.48 eV, but with an ε₂ of 18 that is too damped to count as a plasmon. The lowest zero that is sharp, or has little loss, is the plasmon at 12.55 eV.", "For light polarised along c, the ε₂ of the transitions between bands is already over 1 at 0.3 eV, the lowest energy that is looked at, so no onset is given. A clear window, in which it stays under 1 just above the plasmon, is looked for only where the plasmon lies under 5 eV.", "At 633 nm, by axis, ε is −1.8 + 20i along a, 14 + 18i along b and 9.5 + 24i along c. Depending on the polarisation, it reflects 55% along a, 47% along b and 52% along c, a contrast of 9 points by the unrounded values.", "The absorption of a small sphere of it in water has no strong, clear peak between 0.5 and 5 eV, but rises to 58 μm² per μm³ by 5 eV. The sphere's plasmon needs ε₁ near −3.5 and a small ε₂.", "From 0.55 eV to 2.84 eV, ε₁ is negative for one polarisation and positive for another, and that is the widest of several such stretches. But to count as hyperbolic it has to be larger in size than ε₂ in both, and no such range is 0.05 eV wide. Within that stretch it comes nearest at 0.69 eV, where ε is 14 + 35i along a, −2.9 + 24i along b and −19 + 53i along c.", "The remaining notes are on the crystal's structure and ground state.", "Learned potentials relaxed some other structures of this formula and put them higher, and DFT didn't calculate them, so one may still be lower."]}, "run_times": {"this_property": ["r²SCAN single point with independent-particle optics (12 atoms, 240 k-points, 120-point k-mesh for the optics, 224 bands, k·p interpolation between the k-points): 3.3 min on 4 vCPUs (AMD EPYC)."]}}